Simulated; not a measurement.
{"formula": "Ca4MgSi2N6", "space_group": "Fddd", "property": "point defect", "of": {"defect": "Ca on Mg's site"}, "method": {"name": "DD-RSH-CAM supercell at one k-point, with the atoms held where r²SCAN left them after a search in PBEsol, and corrected for its size", "program": "VASP 6.6.1, with our DFT code for the band gap and the permittivities, and pydefect 0.10.1 for the correction"}, "notes": ["Charges from +2 to −4 were calculated, in a supercell of 78 atoms whose images lie 9.6 Å apart. There, at one mean-value k-point, away from Γ, VASP relaxed 20 defect structures with PBEsol, and then, with r²SCAN, the best at each charge that the defect held. A relaxation stops, often at its first step in the second functional, once it is predicted to gain under 4 meV more in the first or 8 meV in the second, and that gain is counted. One that runs out of steps may have up to 50 meV left. The size correction (after Kumagai and Oba) uses a static permittivity of 13 to 35 by axis.", "An electron that might trap itself beside it wasn't sought. Only the nearest neighbours are listed, so longer bonds may be left out.", "The remaining notes are on the crystal's structure and ground state.", "The gap in r²SCAN is typically 20 to 30% too narrow, by our tests."], "caution": "Some of these results are doubtful; see the notes after them.", "structure": {"origin_choice": 2, "cell": {"a": 7.559, "b": 9.624, "c": 19.273}, "sites": [["Ca", "16g", 0.125, 0.125, 0.2876], ["Ca", "16g", 0.125, 0.125, 0.4729], ["Mg", "8a", 0.125, 0.125, 0.125], ["Si", "16e", 0.4682, 0.125, 0.125], ["N", "16f", 0.125, 0.4852, 0.125], ["N", "32h", 0.0884, 0.371, 0.4481]], "relaxed_in": "r²SCAN", "starting_structure": "a guess, made by putting other elements into another crystal's structure, and relaxing or resizing it with learned potentials"}, "values": {"host_band_gap_eV": 4.24, "stable_charges": null, "transition_levels": [{"charges": "+1/0", "above_valence_band_eV": null, "below_conduction_band_eV": null}]}, "ground_state": {"method": "r²SCAN", "program": "our DFT code", "energy_above_hull_meV_per_atom": 0, "magnetic_order": "none"}, "notes_on_the_results": {"notes": ["VASP then ran DD-RSH-CAM on five of the defect's structures and on the perfect cell, with the atoms held. Those are the states that were stable in r²SCAN or might become so, and the hybrid hasn't tested any other charge. The valence-band top is the perfect cell's highest level, moved by r²SCAN's step from its k-point to the true top, and the gap of 4.2 eV is DD-RSH-CAM's by our DFT code. DD-RSH-CAM's share of exact exchange falls from 100% at short range to 21% at long range, which is the inverse of the crystal's electronic permittivity, and is half way between at 0.4 Å.", "The study in r²SCAN has these doubts. A hole traps itself beside it by 0.28 eV, and in the perfect crystal by perhaps 0.16 eV, so the defect hardly binds it, and the energy and levels at a charge of +1 aren't counted. The hybrid ran only on its structures, so a level beside a charge of +1 isn't settled here either.", "As the Fermi level rises through the gap, the defect's charge seems to go from +1 to 0. (+1/0) isn't settled, and came out 0.54 eV above the valence-band top and 3.70 eV below the conduction-band bottom. No negative state was found to be stable in the gap (though the crossing (0/−1) lies only 0.17 eV inside the conduction band).", "Counting from the valence-band top, the study from r²SCAN's energies, in HSE06's gap of 3.6 eV, has (+1/0) at 0.28 eV. That puts (+1/0) 3.37 eV below HSE06's conduction-band bottom. That study's energy at a charge of +1 isn't plain r²SCAN's, whose self-interaction tends to spread a carrier. The trapped hole's energy is taken from its orbital, as calculated in the same structure without that carrier. Not all of that study's levels are settled.", "At a charge of 0, it has 5 N at 2.35 to 2.74 Å and 2 Si at 2.74 Å, where Mg had 4 N at 2.14 Å and 2 Si at 2.59 Å, and lies 0.6 Å off the site. At a charge of +1, with one unpaired electron and 47% of the atoms' spin on one N, it has 5 N at 2.34 to 2.67 Å and 2 Si at 2.75 Å, where Mg had 4 N at 2.14 Å and 2 Si at 2.59 Å, and lies 0.7 Å off the site.", "At a charge of +1, DD-RSH-CAM leaves a force of 0.7 eV/Å, net of any in the perfect cell, on an atom, so that state might gain up to some tenths of an eV by relaxing."], "on_the_method": {"known_error": "This sort of defect wasn't checked systematically, but donors' levels deeper than 0.1 eV were 0.4 eV from measured ones on average, and anion vacancies' 0.2 eV."}}, "run_times": {"this_property": ["Our DFT code, r²SCAN DFPT permittivity and Born charges with their ground state (26 atoms, 32 k-points, further k-points of its own for the field's response): 17 s on 16 vCPUs (AMD EPYC).", "Our DFT code, RPA@r²SCAN dielectric matrix at one q-point with its ground state (26 atoms, 2 k-points, 1,462 empty bands, 150 eV screening cutoff): 52 s on 16 vCPUs (Intel Xeon).", "Our DFT code, DD-RSH-CAM single point (26 atoms, 3×3×3 k-mesh): 61 s on 16 vCPUs (AMD EPYC).", "Our DFT code, DD-RSH-CAM's screened stand-in single point with band energies (26 atoms, 3×3×3 k-mesh, bands at 4 k-points): 2.2 min on 16 vCPUs (AMD EPYC).", "Our DFT code, r²SCAN single point (26 atoms, 32 k-points): 11 s on 4 vCPUs (AMD EPYC).", "Our DFT code, HSE06 single point with band energies (26 atoms, 3×3×3 k-mesh, bands at 4 k-points): 97 s on 16 vCPUs (AMD EPYC).", "Our DFT code, r²SCAN single point with band energies (26 atoms, 63 k-points, bands at 4 k-points): 18 s on 4 vCPUs (AMD EPYC).", "Our DFT code, r²SCAN DFPT Γ-point phonons, permittivity and Born charges with their ground state (26 atoms, 32 k-points, further k-points of its own for the field's response): 43 s on 16 vCPUs (AMD EPYC).", "pydefect, finite-size charge corrections, 30 runs: 2 to 9 s each on 4 vCPUs (AMD EPYC), summing to 96 s.", "Its runs, timed or not, include those on the perfect crystal, and the semilocal search for the defect's structures."]}}